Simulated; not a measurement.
{"formula": "C2H9B7Sb2", "space_group": "Pna2_1", "property": "orbital make-up of the electronic states", "method": {"name": "r²SCAN+rVV10, with Löwdin's projections of the states", "program": "our DFT code", "known_error": "In our tests on 61 crystals, our DFT code and VASP agreed within 0.05 eV on a centre and 1 point on a share nine times in ten, but another choice of orbitals often changes a share by 10 to 60% of itself, and typically moves a centre by 0.1 eV, or by 0.3 for an early metal's d and 0.7 for a metal's p."}, "notes": ["Our DFT code projects the states on free atoms' orbitals, made orthogonal by Löwdin's method, and our own script averages over energy, so counts and shares are approximate.", "A shell's centre is the mean energy of the middle 80% of its filled states, over all its element's atoms, and its marks are the means around their 10% and 90% points. Its count includes its share of the bonds, so a formally empty shell has one too.", "The shares of the highest filled and the lowest empty state are means over any states that are degenerate with them. Those within 0.3 eV can differ, since a flatter band nearby can outweigh that state.", "The rest of the states lies in shells that aren't named, such as most elements' outer s, or in no orbital, as between the atoms.", "These states are calculated without spin–orbit coupling, which would split Sb 5p.", "The remaining notes are on the crystal's structure and ground state.", "In a crystal of molecules, the gap in r²SCAN+rVV10 was typically 35 to 45% narrower than by G₀W₀ in our tests."], "structure": {"cell": {"a": 20.336, "b": 6.595, "c": 6.52}, "sites": [["B", "4a", 0.0893, 0.1672, 0], ["B", "4a", 0.0948, 0.9193, 0.3432], ["B", "4a", 0.1075, 0.9137, 0.0665], ["B", "4a", 0.152, 0.3361, 0.1174], ["B", "4a", 0.1719, 0.0932, 0.0241], ["B", "4a", 0.1758, 0.909, 0.225], ["B", "4a", 0.2048, 0.1587, 0.2645], ["C", "4a", 0.0479, 0.0412, 0.1881], ["C", "4a", 0.1573, 0.0333, 0.4409], ["Sb", "4a", 0.0386, 0.3738, 0.2415], ["Sb", "4a", 0.1491, 0.3667, 0.4919], ["H", "4a", 0.0003, 0.0182, 0.6494], ["H", "4a", 0.0637, 0.2039, 0.84], ["H", "4a", 0.0735, 0.7715, 0.429], ["H", "4a", 0.0933, 0.783, 0.9482], ["H", "4a", 0.1732, 0.4801, 0.0308], ["H", "4a", 0.1824, 0.9666, 0.5714], ["H", "4a", 0.2068, 0.0868, 0.8783], ["H", "4a", 0.2145, 0.7743, 0.2311], ["H", "4a", 0.2382, 0.6877, 0.7943]], "relaxed_in": "r²SCAN+rVV10", "starting_structure": "a measured one from the Crystallography Open Database"}, "values": {"filled_shells": {"B 2p": {"electrons_per_atom": 2.4, "centre_eV": -4.74, "lower_mark_eV": null, "upper_mark_eV": -1.9}, "C 2p": {"electrons_per_atom": 3.4, "centre_eV": -5.02, "lower_mark_eV": -9.4, "upper_mark_eV": -1.7}, "Sb 5s": {"electrons_per_atom": 1.7, "centre_eV": -7.67, "lower_mark_eV": -11.8, "upper_mark_eV": -2.6}, "Sb 5p": {"electrons_per_atom": 2.7, "centre_eV": -2.58, "lower_mark_eV": -7.7, "upper_mark_eV": -0.3}, "H 1s": {"electrons_per_atom": 0.9, "centre_eV": -4.71, "lower_mark_eV": -8.3, "upper_mark_eV": -2.3}}, "shares_within_0.3_eV_of_the_valence_band_top_percent": {"Sb 5p": 59, "B 2p": 25, "C 2p": 9, "H 1s": 3, "Sb 5s": 2, "the rest": 2}, "shares_within_0.3_eV_of_the_conduction_band_bottom_percent": {"Sb 5p": 60, "B 2p": 24, "C 2p": 7, "H 1s": 1, "the rest": 8}, "shares_of_the_highest_filled_state_percent": {"Sb 5p": 56, "B 2p": 26, "C 2p": 12, "H 1s": 3, "Sb 5s": 2, "the rest": 2}, "shares_of_the_lowest_empty_state_percent": {"Sb 5p": 60, "B 2p": 24, "C 2p": 7, "H 1s": 1, "the rest": 8}}, "ground_state": {"method": "r²SCAN+rVV10", "program": "our DFT code", "energy_above_hull_meV_per_atom": 133, "magnetic_order": "none"}, "notes_on_the_results": {"notes": ["Part of B 2p lies far down, among the s bands, which pull its lower mark down to −11.4 eV, so that isn't given as a value.", "Energies are from the valence-band top, and states are counted down to −12 eV, or −17 for B 2p, C 2p, Sb 5s and Sb 5p. A shell may have gaps between its marks, so its centre is a mean and needn't be a level. Weight in a distant band can pull a mark far out, and the centre too."]}, "run_times": {"this_property": ["Our DFT code, r²SCAN+rVV10 single point with density of states (80 atoms, 48 k-points, 243-point k-mesh for the density of states): 6.2 min on 16 vCPUs (Intel Xeon)."]}}